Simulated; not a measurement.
{"what": "The passage of one Re atom through monolayer 1T-HfSe₂ with one Se vacancy in the upper face.", "series": ["Metals through monolayer 1T-HfSe₂ with one Se vacancy in the upper face (the metal changes)", "Re through openings in monolayer 1T-HfSe₂ (the opening changes)", "Re through sheets with one chalcogen vacancy in the upper face (the sheet changes)"], "method": "Plane-wave PAW DFT in our DFT code, with a smooth cutoff about 450 eV, Gaussian smearing of 0.01 eV, a dipole correction and a search for lower electronic states at each minimum and top. Structures, and every value that names no other method, are from r²SCAN+rVV10 on Γ alone, at its own lattice constant. The values of HSE06+rVV10, rev-vdW-DF2, RPBE are single points at those structures, and not their own minima or saddles. HSE06's rVV10 has our DFT code's own fitted damping. RPBE has no dispersion. Each value under energies includes the change that r²SCAN+rVV10 gave on a Γ-centred 3×3 k-mesh. The periodic cell is neutral, with one guest, and the sheet free-standing, with no substrate, metal film or field. Energies are static, with no zero-point or thermal terms, and with collinear spin and no spin–orbit coupling.", "search": "The learned potential PET-MAD-S 1.6 proposed the structures: it dropped the atom on up to ten spots of each face (or of one, where they're alike) and put it at 16 random places in the sheet, all within 2.8 Å of the defect's middle, and relaxed 14 ways through, of which 2 had their minima relaxed in DFT. The minima and tops given here were then relaxed in r²SCAN+rVV10, with every atom free and the cell fixed, the tops by a climbing elastic band. The atom was also dropped into the widest channel in r²SCAN+rVV10 itself. The path is the lowest over all those hops, which may be joined through copies by symmetry. Hops that looked far lower than the highest weren't climbed. No path was tried on which the atom stays behind in place of one of the sheet's, so a lower route may exist.", "lab_check": "The barriers are unchecked, as we found no measured one for a metal's passage through a known opening. Against related measurements, mostly on supported sheets or bulk crystals, r²SCAN+rVV10 missed two of our marks. Taking a top under the free atom's energy plus 0.3 eV as passable, it gave 4 of 5 reported outcomes (3 of them inferred with DFT's help), but not the only one that was blocked, Au at bilayer silica. For K on graphene it gave a binding 46% (0.46 eV) stronger, and a height just over 7% lower, than those on graphite, against marks of 25% and 7%. It met our marks on 6 bond lengths in graphene's holes (1.2% off on average; 4 are EXAFS fits of N-doped carbon powders) and on adatoms' sites and magnetism (5 of 6 right, but not Co's site).", "known_errors": "The search can miss a lower path or minimum. A second one, with other random starts and twice the effort, moved 5 of 58 random cases' barriers by over 0.1 eV: one down by 0.4 eV (53%), and four up by 8 to 14%. Another learned potential led DFT to a barrier over 0.1 eV lower in 2 of 27 (by 4 to 5%), and to such a deeper minimum in 1 of 28 (by 7% of its binding). Cells about twice as large moved 10 barriers by 0.05 eV on average (1.5% of their mean, but 45% of the smallest), and their binding energies by up to 7%, though the cases that depend most on the k-mesh weren't among them. In 4 cases VASP, on the same structures, differed by up to 0.02 eV in the barrier (at most 8%) and up to 0.13 eV in the binding energy (29% of that one).", "definitions": "A minimum counts if the guest has pulled none of the sheet's atoms from its place and lies within 3.6 Å of the defect's axis, or else only where no other was found. A landing is the lowest such one that an atom dropped from that side relaxed into, which can lie within the sheet, or at which the proposed paths stopped at over 2.1 Å from the middle on that side, if the way from there has the same top. A barrier is the path's top over that landing, so it leaves out the energy to get away again afterwards. The binding energy is the free atom's and the empty sheet's, less that of the deepest minimum that counts, which needn't lie on the path. A height is over the sheet's middle plane, as that lies about the atom. The solid metal is hcp Re.", "empty_sheet": {"cell": "Hf16Se31", "unstrained_lattice_constant_A": 3.755, "faces_are_alike": false, "widest_straight_channel_radius_to_the_nuclei_A": 2.09, "cell_moment_muB": {"r²SCAN+rVV10": 0.0, "HSE06+rVV10": 0.0, "rev-vdW-DF2": 0.0, "RPBE": 0.0}, "highest_filled_and_lowest_empty_level_from_the_upper_vacuum_eV": {"r²SCAN+rVV10": [-4.99, -4.84], "HSE06+rVV10": [-5.04, -4.71]}, "about": "This is the lowest form that was found from starts near the plain cut. One whose atoms have hopped to other sites could be lower.", "largest_move_as_the_opening_relaxed_A": 0.43}, "free_atom_moment_muB": {"r²SCAN+rVV10": 5.0, "HSE06+rVV10": 5.0, "rev-vdW-DF2": 5.0, "RPBE": 5.0}, "energies": {"barrier_from_above_eV": {"r²SCAN+rVV10": 1.2, "HSE06+rVV10": 1.29, "rev-vdW-DF2": 0.98, "RPBE": 1.12}, "barrier_from_below_eV": {"r²SCAN+rVV10": 1.51, "HSE06+rVV10": 1.62, "rev-vdW-DF2": 1.23, "RPBE": 1.35}, "binding_energy_eV": {"r²SCAN+rVV10": 4.78, "HSE06+rVV10": 4.59, "rev-vdW-DF2": 4.91, "RPBE": 4.01}, "top_over_the_free_atom_eV": {"r²SCAN+rVV10": -3.28, "HSE06+rVV10": -2.97, "rev-vdW-DF2": -3.68, "RPBE": -2.66}, "deepest_minimum_over_the_solid_metal_eV": {"r²SCAN+rVV10": 3.18}, "top_over_the_solid_metal_eV": {"r²SCAN+rVV10": 4.68}, "deepest_minimum_over_an_adatom_on_the_perfect_sheet_eV": {"r²SCAN+rVV10": -1.13, "HSE06+rVV10": -1.21, "rev-vdW-DF2": -0.69, "RPBE": -0.76}, "top_over_an_adatom_on_the_perfect_sheet_eV": {"r²SCAN+rVV10": 0.38, "HSE06+rVV10": 0.41, "rev-vdW-DF2": 0.55, "RPBE": 0.6}}, "rates": {"about": "log₁₀ of the passages a second of an atom at the upper landing, by Arrhenius's law with an assumed, and not calculated, attempt frequency of 10¹³ per second. It leaves out getting away on the far side, and the atom's leaving by easier ways.", "at_100_C": {"r²SCAN+rVV10": -3.2, "HSE06+rVV10": -4.4, "rev-vdW-DF2": -0.2, "RPBE": -2.1, "spread_in_decades": 4.2}, "at_400_C": {"r²SCAN+rVV10": 4.0, "HSE06+rVV10": 3.3, "rev-vdW-DF2": 5.7, "RPBE": 4.6, "spread_in_decades": 2.3}}, "landing_from_above": {"height_A": 1.65, "nearest_neighbours_A": {"Hf": [2.5, 2.79, 2.92], "Se": [2.61, 2.62, 2.74]}, "guest_hirshfeld_moment_muB": 0.69, "guest_bader_charge_e": -0.51, "sheet_bonds_opened": ["Hf–Se from 2.70 to 3.81 Å"], "largest_move_of_a_sheet_atom_A": 0.88, "cell_moment_muB": {"r²SCAN+rVV10": 1.0, "HSE06+rVV10": 1.0, "rev-vdW-DF2": 1.0, "RPBE": 1.0}, "highest_filled_and_lowest_empty_level_from_the_upper_vacuum_eV": {"r²SCAN+rVV10": [-5.59, -4.91], "HSE06+rVV10": [-5.83, -4.75]}}, "landing_from_below": {"height_A": -1.52, "nearest_neighbours_A": {"Se": [2.43, 2.43, 2.43], "Hf": [2.73, 2.73, 2.73]}, "guest_hirshfeld_moment_muB": 1.02, "guest_bader_charge_e": -0.3, "largest_move_of_a_sheet_atom_A": 0.43, "cell_moment_muB": {"r²SCAN+rVV10": 3.0, "HSE06+rVV10": 3.0, "rev-vdW-DF2": 3.0, "RPBE": 3.0}, "about_the_moments": "On the finer k-mesh r²SCAN+rVV10 gives the cell 1.22 μB, so these moments, and the splitting of any levels, come partly from the coarser one.", "highest_filled_and_lowest_empty_level_from_the_upper_vacuum_eV": {"r²SCAN+rVV10": [-5.09, -4.94], "HSE06+rVV10": [-5.14, -4.83]}}, "top_of_the_path": {"height_A": -0.05, "nearest_neighbours_A": {"Hf": [2.43, 2.56, 2.75, 3.42], "Se": [2.54, 2.57, 2.62]}, "guest_hirshfeld_moment_muB": 0.4, "guest_bader_charge_e": -0.51, "sheet_bonds_opened": ["Hf–Se from 2.64 to 3.48 Å", "Hf–Se from 2.64 to 4.02 Å", "Hf–Se from 2.70 to 4.06 Å"], "largest_move_of_a_sheet_atom_A": 1.34, "cell_moment_muB": {"r²SCAN+rVV10": 1.0, "HSE06+rVV10": 1.0, "rev-vdW-DF2": 1.0, "RPBE": 1.0}, "highest_filled_and_lowest_empty_level_from_the_upper_vacuum_eV": {"r²SCAN+rVV10": [-5.27, -4.79], "HSE06+rVV10": [-5.51, -4.66]}, "energy_of_bending_the_sheet_alone_eV": 3.99}, "path": {"about": "From above to below, in r²SCAN+rVV10, without the finer mesh. Energies count from the landing from above, and the images' include the smearing's entropy.", "steps": [{"minimum_eV": 0.0, "height_A": 1.65, "nearest_neighbours_A": {"Hf": [2.5, 2.79, 2.92], "Se": [2.61, 2.62, 2.74]}}, {"hop": "climbed", "top_eV": 0.38, "images_height_A": [1.65, 1.13, 0.96, 1.03, 1.06], "images_eV": [0.0, 0.38, 0.24, 0.25, 0.07], "images_cell_moment_muB": [1.0, 1.0, 1.0, 1.0, 1.0]}, {"minimum_eV": 0.07, "height_A": 1.06, "nearest_neighbours_A": {"Se": [2.6, 2.74, 2.74], "Hf": [2.6, 2.6, 2.94, 3.23]}}, {"hop": "climbed", "images_height_A": [1.06, 0.8, 0.46, -0.05, -0.71, -1.34, -1.12, -1.3, -1.52], "images_eV": [0.07, 0.96, 0.98, 1.05, 0.36, 0.56, 0.19, -0.03, -0.25], "images_cell_moment_muB": [1.0, 1.0, 1.0, 1.0, 1.0, 1.0, 1.0, 1.0, 3.0], "its_dips_relaxed": [{"minimum_eV": 0.36, "height_A": -0.71, "nearest_neighbours_A": {"Se": [2.46, 2.52, 2.72], "Hf": [2.52, 2.75, 2.8]}}]}, {"minimum_eV": -0.25, "height_A": -1.52, "nearest_neighbours_A": {"Se": [2.43, 2.43, 2.43], "Hf": [2.73, 2.73, 2.73]}}], "crosses_this_far_from_the_axis_A": 0.8, "higher_paths_tops_eV": [1.49]}, "structures": {"about": "Cartesian positions in Å, from r²SCAN+rVV10, of the guest and of 24 of the sheet's atoms about its way.", "cell": [[15.019, 0.0, 0.0], [-7.51, 13.007, 0.0], [0.0, 0.0, 17.0]], "empty": ["Hf -2.17 1.26 -0.26", "Se -1.81 -1.05 -1.49", "Hf -3.79 4.41 0.06", "Se -1.87 3.17 1.50", "Se -3.93 2.27 -1.70", "Hf 0.00 -2.51 -0.26", "Se 1.81 -3.20 1.50", "Se 0.00 -4.53 -1.70", "Hf 2.18 1.26 -0.26", "Se 3.68 0.04 1.50", "Se 1.81 -1.05 -1.49", "Hf 0.00 4.35 0.00", "Se 1.87 3.17 1.50", "Se 0.00 2.10 -1.49", "Se -1.89 5.42 -1.53", "Hf 3.77 -2.18 0.00", "Hf 3.78 4.41 0.06", "Se 3.93 2.27 -1.70", "Se 1.89 5.42 -1.53", "Hf -5.71 1.07 0.06", "Se -3.68 0.04 1.50", "Se -5.64 -1.08 -1.53", "Hf -3.77 -2.18 0.00", "Se -1.81 -3.20 1.50"], "landing_from_above": ["Re -0.64 0.82 1.32", "Hf -1.79 1.06 -0.88", "Se -1.85 -1.35 -1.84", "Hf -3.74 4.35 -0.08", "Se -1.95 3.09 1.38", "Se -3.96 2.32 -1.79", "Hf -0.11 -1.81 0.17", "Se 1.80 -3.11 1.66", "Se 0.01 -4.26 -1.36", "Hf 1.64 1.04 -0.28", "Se 3.65 0.08 1.52", "Se 1.84 -1.23 -1.57", "Hf -0.04 4.23 -0.07", "Se 1.23 2.60 1.73", "Se 0.15 2.38 -2.08", "Se -1.89 5.46 -1.53", "Hf 3.70 -2.11 0.12", "Hf 4.00 4.44 -0.15", "Se 3.76 2.22 -1.52", "Se 1.91 5.40 -1.46", "Hf -5.56 1.12 -0.03", "Se -3.26 0.05 1.29", "Se -5.64 -1.09 -1.52", "Hf -3.75 -2.20 -0.08", "Se -1.91 -3.16 1.65"], "landing_from_below": ["Re 0.00 0.00 -1.67", "Hf -2.01 1.16 -0.23", "Se -2.10 -1.21 -1.77", "Hf -3.76 4.37 0.04", "Se -1.85 3.14 1.51", "Se -3.85 2.22 -1.65", "Hf 0.00 -2.33 -0.23", "Se 1.80 -3.17 1.51", "Se 0.00 -4.45 -1.65", "Hf 2.01 1.16 -0.23", "Se 3.65 0.03 1.51", "Se 2.10 -1.21 -1.78", "Hf 0.00 4.36 0.05", "Se 1.85 3.14 1.51", "Se 0.00 2.43 -1.77", "Se -1.89 5.46 -1.51", "Hf 3.78 -2.18 0.04", "Hf 3.76 4.37 0.04", "Se 3.85 2.22 -1.65", "Se 1.89 5.46 -1.51", "Hf -5.66 1.07 0.04", "Se -3.65 0.03 1.51", "Se -5.67 -1.09 -1.51", "Hf -3.78 -2.18 0.05", "Se -1.80 -3.18 1.51"], "top_of_the_path": ["Re -0.39 0.65 -0.06", "Hf -2.41 1.41 1.05", "Se -1.86 -0.89 -1.50", "Hf -3.80 4.48 0.25", "Se -1.98 3.70 2.03", "Se -3.64 2.15 -1.07", "Hf 0.08 -2.06 -0.16", "Se 1.94 -3.09 1.46", "Se 0.01 -4.34 -1.61", "Hf 2.06 1.00 -0.71", "Se 3.72 0.02 1.23", "Se 2.02 -1.34 -1.93", "Hf -0.07 4.06 -0.04", "Se 1.10 2.20 1.43", "Se 0.08 2.23 -1.99", "Se -1.99 5.30 -1.44", "Hf 3.83 -2.18 -0.22", "Hf 4.00 4.46 -0.32", "Se 4.01 2.30 -1.89", "Se 1.82 5.31 -1.49", "Hf -5.77 1.08 0.17", "Se -4.10 -0.24 1.98", "Se -5.56 -1.00 -1.47", "Hf -3.65 -2.10 0.06", "Se -1.74 -3.14 1.57"]}, "run_times": ["relaxation with r²SCAN+rVV10 in our DFT code (3 atoms): 8 s on 8 vCPUs (AMD EPYC).", "starting structures, relaxed by the learned potential PET-MAD-S 1.6 (47 atoms): 27 s on 4 vCPUs (AMD EPYC).", "r²SCAN+rVV10 relaxations in our DFT code, with searches for lower electronic states, 26 runs (47 to 48 atoms): 92 to 1,219 s each on 16 vCPUs (AMD EPYC, AMD EPYC 9755, Intel Xeon).", "a search for resting places and paths, by the learned potential PET-MAD-S 1.6 (48 atoms): 707 s on 8 vCPUs (AMD EPYC).", "r²SCAN+rVV10 climbing elastic band in our DFT code, with a search for lower electronic states at its top, 5 runs (48 atoms): 490 to 3,599 s each on 16 vCPUs (AMD EPYC, AMD EPYC 9755, Intel Xeon).", "single points in our DFT code, with searches for lower electronic states, by r²SCAN+rVV10, rev-vdW-DF2, RPBE, 5 runs (1 to 48 atoms): 41 to 850 s each on 16 vCPUs (AMD EPYC, AMD EPYC 9755, Intel Xeon).", "HSE06+rVV10 single point in our DFT code, started from r²SCAN+rVV10's, with searches for lower electronic states, 3 runs (48 atoms): 25 to 29 s each on one H100.", "single points in our DFT code, with searches for lower electronic states, by r²SCAN+rVV10 (47 atoms): 158 s on 16 vCPUs (AMD EPYC).", "HSE06+rVV10 single point in our DFT code, started from r²SCAN+rVV10's, with searches for lower electronic states, 2 runs (1 to 47 atoms): 19 to 49 s each on one H200.", "r²SCAN+rVV10 relaxation of the solid metal in our DFT code (2 atoms): 11 s on 8 vCPUs (AMD EPYC)."]}